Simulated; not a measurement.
{"formula": "Ti2Se", "space_group": "Pnma", "property": "orbital make-up of the electronic states", "method": {"name": "r²SCAN, with Löwdin's projections of the states", "program": "our DFT code", "known_error": "In our tests on 61 crystals, our DFT code and VASP agreed within 0.05 eV on a centre and 1 point on a share nine times in ten, but another choice of orbitals often changes a share by 10 to 60% of itself, and typically moves a centre by 0.1 eV, or by 0.3 for an early metal's d and 0.7 for a metal's p."}, "notes": ["Our DFT code projects the states on free atoms' orbitals, made orthogonal by Löwdin's method, and our own script averages over energy, so counts and shares are approximate.", "A shell's centre is the mean energy of the middle 80% of its filled states, over all its element's atoms, and its marks are the means around their 10% and 90% points. Its count includes its share of the bonds, so a formally empty shell has one too.", "Energies are from the Fermi level, and states are counted down to −17 eV. A shell may have gaps between its marks, so its centre is a mean and needn't be a level. Weight in a distant band can pull a mark far out, and the centre too.", "Densities of states are of both spins, and are converged to about 5%, except beside narrow peaks and in dips. Those at the Fermi level are averaged over about 0.1 eV, so beside a steep edge they take in its tail.", "The rest of the states lies in shells that aren't named, such as most elements' outer s, or in no orbital, as between the atoms. Most metals' empty p shells aren't projected on, so their neighbours' counts and shares take in part of that weight.", "These states are calculated without spin–orbit coupling, which would split Se 4p.", "The remaining notes are on the crystal's structure and ground state.", "A real form can lie above another if it is made at high pressure or temperature. DFT can also misrank two forms, as r²SCAN puts rutile above anatase, and hcp Co above bcc."], "values": {"filled_shells": {"Ti 3d": {"electrons_per_atom": 3.1, "centre_eV": -1.73, "lower_mark_eV": -5.9, "upper_mark_eV": -0.3}, "Se 4p": {"electrons_per_atom": 4.5, "centre_eV": -5.8, "lower_mark_eV": -7.3, "upper_mark_eV": -4.0}}, "states_at_the_fermi_level_per_eV_per_atom": 0.7, "mean_states_per_eV_per_atom_in_ranges_from_the_fermi_level": {"−1.5 to 0 eV": 0.85, "−0.3 to 0 eV": 0.65, "0 to 0.3 eV": 0.61, "0 to 1.5 eV": 0.93}, "shares_at_the_fermi_level_percent": {"Ti 3d": 92, "Se 4p": 2, "the rest": 6}, "states_at_the_fermi_level_per_eV_per_atom_of_its_element": {"Ti 3d": 0.97, "Se 4p": 0.044}}, "structure": {"cell": {"a": 17.785, "b": 3.46, "c": 9.491}, "sites": [["Ti", "4c", 0.0132, 0.25, 0.1106], ["Ti", "4c", 0.1068, 0.25, 0.8477], ["Ti", "4c", 0.1595, 0.25, 0.5389], ["Ti", "4c", 0.2724, 0.25, 0.2522], ["Ti", "4c", 0.3547, 0.25, 0.5802], ["Ti", "4c", 0.4688, 0.25, 0.888], ["Se", "4c", 0.1278, 0.25, 0.2796], ["Se", "4c", 0.2383, 0.25, 0.9672], ["Se", "4c", 0.4251, 0.25, 0.1593]], "relaxed_in": "r²SCAN", "starting_structure": "a calculated one from the Materials Project"}, "ground_state": {"method": "r²SCAN", "program": "our DFT code", "energy_above_hull_meV_per_atom": 6, "magnetic_order": "none"}, "notes_on_the_results": {"notes": ["Within 1.5 eV of the Fermi level the density of states, per eV and atom and averaged over about 0.1 eV, is highest (1.42) at the upper end of that range. Within 1.5 eV of the Fermi level it is lowest (0.50) at +0.25 eV.", "The remaining notes are on the crystal's structure and ground state.", "The crystal lies 6 meV per atom above another structure of this formula, a measured one (COD 8103791) in space group Pnnm."]}, "run_times": {"this_property": ["Our DFT code, r²SCAN single point with density of states (36 atoms, 120 k-points, 532-point k-mesh for the density of states): 3.4 min on 16 vCPUs (AMD EPYC)."]}}